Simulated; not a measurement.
{"formula": "Fe3Ir", "space_group": "P4/mmm", "property": "orbital make-up of the electronic states", "method": {"name": "r²SCAN, with Löwdin's projections of the states", "program": "our DFT code", "known_error": "In our tests on 61 crystals, our DFT code and VASP agreed within 0.05 eV on a centre and 1 point on a share nine times in ten, but another choice of orbitals often changes a share by 10 to 60% of itself, and typically moves a centre by 0.1 eV, or by 0.3 for an early metal's d and 0.7 for a metal's p."}, "notes": ["Our DFT code projects the states on free atoms' orbitals, made orthogonal by Löwdin's method, and our own script averages over energy, so counts and shares are approximate.", "A shell's centre is the mean energy of the middle 80% of its filled states, over all its element's atoms, and its marks are the means around their 10% and 90% points. Its count includes its share of the bonds, so a formally empty shell has one too.", "Energies are from the Fermi level, and states are counted down to −12 eV. A shell may have gaps between its marks, so its centre is a mean and needn't be a level. Weight in a distant band can pull a mark far out, and the centre too.", "Densities of states are of both spins, and are converged to about 5%, except beside narrow peaks and in dips. Those at the Fermi level are averaged over about 0.1 eV, so beside a steep edge they take in its tail.", "The rest of the states lies in shells that aren't named, such as most elements' outer s, or in no orbital, as between the atoms. Most metals' empty p shells aren't projected on, so their neighbours' counts and shares take in part of that weight.", "These states are calculated without spin–orbit coupling, which would split Ir 5d.", "The remaining notes are on the crystal's structure and ground state.", "The magnetic orders were compared without spin–orbit coupling, which is strong on Ir, and can change which is lowest.", "r²SCAN can give a metal moments that are too large, or that the real one lacks, and can choose the wrong order."], "structure": {"cell": {"a": 4.17, "c": 2.93}, "sites": [["Fe", "1a", 0, 0, 0], ["Fe", "2e", 0, 0.5, 0.5], ["Ir", "1c", 0.5, 0.5, 0]], "relaxed_in": "r²SCAN", "starting_structure": "a calculated one from the Alexandria database"}, "values": {"filled_shells": {"Fe 3d": {"electrons_per_atom": 6.6, "centre_eV": -2.87, "lower_mark_eV": -5.1, "upper_mark_eV": -0.9}, "Ir 5d": {"electrons_per_atom": 8.1, "centre_eV": -3.49, "lower_mark_eV": -5.7, "upper_mark_eV": -1.2}}, "states_at_the_fermi_level_per_eV_per_atom": 0.35, "mean_states_per_eV_per_atom_in_ranges_from_the_fermi_level": {"−1.5 to 0 eV": 1.03, "−0.3 to 0 eV": 0.37, "0 to 0.3 eV": 0.4, "0 to 1.5 eV": 0.67}, "shares_at_the_fermi_level_percent": {"Fe 3d": 64, "Ir 5d": 21, "the rest": 16}, "states_at_the_fermi_level_per_eV_per_atom_of_its_element": {"Fe 3d": 0.3, "Ir 5d": 0.29}}, "ground_state": {"method": "r²SCAN", "program": "our DFT code", "energy_above_hull_meV_per_atom": 0, "magnetic_order": "ferromagnetic"}, "notes_on_the_results": {"notes": ["Within 1.5 eV of the Fermi level the density of states, per eV and atom and averaged over about 0.1 eV, is highest (1.48) at the lower end of that range. Within 1.5 eV of the Fermi level it is lowest (0.33) at +0.40 eV."]}, "run_times": {"this_property": ["Our DFT code, r²SCAN single point with density of states (4 atoms, 972 k-points, 5,632-point k-mesh for the density of states, spin-polarised): 55 s on 4 vCPUs (AMD EPYC)."]}}